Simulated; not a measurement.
{"formula": "Zr3O3N2", "space_group": "Cmcm", "property": "relaxed structure and formation energy", "method": {"name": "r²SCAN", "program": "dft", "known_error": "On oxides and halides in our tests, it missed measured formation enthalpies by 0.07 eV per atom and volumes by 1% on average. Its competing phases and elements may have used any of our builds. Put on one zero, their energies agreed within 0.13 meV per atom in nine of ten, but about one magnetic run in fifty ended in another state."}, "notes": ["A learned potential took the relaxation's first steps, and DFT finished it. No distortion of lower symmetry was looked for, except any that an order of spins or orbitals brings, so the crystal may be unstable against one.", "The hull is built from a list of measured and predicted phases of these elements, in the same method. Most of those were relaxed by a learned potential and then loosely by DFT, which in a few left the potential's cell as it was.", "In our tests the cohesive energies of 22 transition metals missed by 0.4 eV per atom on average, and a compound carries its elements' errors in proportion.", "A label such as Zr1 counts that element's sites, in the structure's order.", "The formation energy is relative to ω-Zr (lower in r²SCAN than its usual form), O₂ molecules and N₂ molecules.", "The relaxed crystal is itself among the listed phases, one from the Materials Project.", "The gap in r²SCAN is typically 20 to 30% too narrow, by our tests."], "caution": "Some of these results are doubtful; see the notes after them.", "structure": {"cell": {"a": 4.048, "b": 10.643, "c": 10.646}, "sites": [["Zr", "4c", 0, 0.1909, 0.25], ["Zr", "8f", 0, 0.1434, 0.5577], ["O", "4c", 0, 0.753, 0.25], ["O", "8f", 0, 0.0436, 0.1156], ["N", "8f", 0, 0.2987, 0.0789]], "relaxed_in": "r²SCAN", "before_relaxation": {"source": "a calculated one from the Materials Project", "space_group": "Cmcm", "cell": {"a": 4.048, "b": 10.65, "c": 10.651}, "sites": [["Zr", "4c", 0, 0.1906, 0.25], ["Zr", "8f", 0, 0.1434, 0.5578], ["O", "4c", 0, 0.7529, 0.25], ["O", "8f", 0, 0.0435, 0.1156], ["N", "8f", 0, 0.2985, 0.079]]}}, "values": {"formation_energy_eV_per_atom": -2.899, "energy_above_hull_meV_per_atom": 7, "cohesive_energy_eV_per_atom": 7.3, "band_gap_eV": 3.26, "gap_is_direct": false, "least_direct_gap_eV": 3.39, "density_g_per_cm3": 5.06, "volume_Å3_per_atom": 14.33, "magnetic_order": "none", "dimensions_of_bonding": 3, "is_polar": false, "nearest_neighbours_Å": {"Zr–O": 2.08, "Zr–N": 2.13}, "neighbours": {"Zr1": "4 O (2 at 2.12 and 2 at 2.13 Å) and 2 N at 2.15 Å", "Zr2": "3 O (1 at 2.08, 1 at 2.13 and 1 at 2.33 Å) and 3 N (2 at 2.13 and 1 at 2.20 Å)", "O1": "4 Zr (2 at 2.13 and 2 at 2.33 Å)", "O2": "3 Zr (1 at 2.08, 1 at 2.12 and 1 at 2.13 Å)", "N": "4 Zr (2 at 2.13, 1 at 2.15 and 1 at 2.20 Å)"}, "shortest_distances_of_other_pairs_Å": {"Zr–Zr": 3.28}, "lowest_mixture_of_other_formulas": [{"formula": "Zr2ON2", "space_group": "P1", "share_of_atoms": 0.625, "formation_energy_eV_per_atom": -2.404, "structure_is_from": "the Materials Project"}, {"formula": "ZrO2", "space_group": "P2_1/c", "share_of_atoms": 0.375, "formation_energy_eV_per_atom": -3.742, "structure_is_from": "the Materials Project"}], "energy_above_that_mixture_meV_per_atom": 7}, "notes_on_the_results": {"notes": ["Through its 4 O and 2 N, Zr1 shares edges with 6 Zr, and corners with 4 Zr (Zr–O–Zr 144 to 155°). Through its 3 O and 3 N, Zr2 shares edges with 6 Zr, and corners with 4 Zr (Zr–N/O–Zr 123 to 155°).", "Another structure of this formula, one from the Materials Project in space group Cm, lies 4 meV per atom below the crystal, which counts as a tie, and has nearly the same volume.", "No moments survive from a start with parallel spins.", "The band gap is indirect, from a point near k = (0.23, 1, 0.06) to the zone-boundary point k = (0, 1, 0). The least direct gap lies at Γ. Here k is in the reciprocal axes of the conventional cell."]}, "run_times": {"relaxation_and_ground_state": ["The learned potential PET-MAD, first guess at the structure, which DFT may not use (16 atoms): 9 s on 4 vCPUs (Intel Xeon).", "r²SCAN single point (16 atoms, 48 k-points, spin-polarised): 5 s on 16 vCPUs (AMD EPYC).", "r²SCAN single point (16 atoms, 180 k-points): 10 s on 4 vCPUs (AMD EPYC).", "r²SCAN relaxation (16 atoms, 48 k-points, 6 steps): 14 s on 4 vCPUs (Intel Xeon 6975P-C).", "r²SCAN single point with band energies (16 atoms, 48 k-points, bands at 72 k-points): 15 s on 4 vCPUs (Intel Xeon 6975P-C).", "r²SCAN single point with band energies (16 atoms, 48 k-points, bands at 15 k-points): 3 s on 16 vCPUs (AMD EPYC).", "Together these used 5.3 vCPU-minutes."]}}